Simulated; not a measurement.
{"material": "ZrSeS on HfS₃", "family": "stacked monolayers of unlike semiconductors", "design": {"first": "HfS3", "second": "ZrSeS"}, "what": "The band offsets of one monolayer on another. The barrier for an electron is the second sheet's conduction edge less the first's, and for a hole the first's valence edge less the second's. Where a sheet's two faces are of different elements, the one named last faces the other sheet. A polar sheet's free structure may be given either way up. No sheet's stability was tested. Structures are Cartesian, in Å.", "method": "Each free sheet is relaxed in r²SCAN+rVV10 within its structure type, after a rough relaxation in PBEsol. Its band edges against the vacuum are HSE06's, with r²SCAN's shift by spin–orbit coupling. A slightly strained common cell, relaxed in r²SCAN+rVV10, adds the dipole that joining makes. It stands for a twisted or incommensurate stack, on which the spacing and binding depend. The sheets' mixing of states and screening of each other are left out, as are excitons, and an alloy is one ordered cell. All is in VASP, without spin polarisation.", "check_against_measurements": {"summary": "No barrier for electrons was scored against a measurement in this family. Five between dichalcogenides of Mo, W or Pt were missed by 0.07 eV on average (Baranowski 2017, Li 2021, Catanzaro 2023, Zhao 2024, Zhang 2025). The one that was found for another sheet, from MoS₂ into BN, is converted from two measurements for holes that disagree (Xing 2020, Huberich 2026), and the calculation is 1.3 eV under their mean. The barrier for holes failed its check, mostly through doubtful measurements that it missed by up to 2.8 eV, as from WSe₂ into SnS₂ (Zribi 2019). It was 0.4 to 0.5 eV too small into BN from three dichalcogenides (Ulstrup 2019, Sushko 2020, Magorrian 2022), and 0.4 too large from MoSe₂ into PbI₂ (Xiao 2020). From WS₂ into GaS it is 0.97 eV, against 0.58 for stoichiometric GaS and 0.92 for a sulphur-poor film (Lu 2021). The least change below is a guess from those misses. No binding energy was checked.", "properties": {"barrier for electrons": {"bar": "unchecked", "least_change_taken_as_resolved": "0.6 eV"}}, "failed": {"barrier for holes": "an error in a change of 1.12 eV, against a bar of 0.35 and 1.07 for predicting no change, mostly through three doubtful measurements among nine"}}, "caution": "Some of these results are doubtful; see the notes after them.", "first": {"name": "HfS3", "formula": "HfS3", "structure_type": "chains of trigonal prisms, like ZrSe₃", "edges_against_the_facing_vacuum_eV": {"r2SCAN": {"valence": -6.212, "conduction": -4.74}, "HSE06": {"valence": -6.55, "conduction": -4.603}, "HSE06_with_spin_orbit_shift": {"valence": -6.542, "conduction": -4.604}}, "edges_in_this_cell's_zone": ["0.25 Å⁻¹ from Γ", "Γ"], "gap_eV": 1.937, "least_direct_gap_eV": 1.941, "vacuum_rise_from_far_to_facing_side_eV": 0.0, "before_relaxing": {"symbols": ["Hf", "Hf", "S", "S", "S", "S", "S", "S"], "cell": [[3.627681, 0.0, 0.0], [0.0, 5.182528, 0.0], [0.0, 0.0, 19.890601]], "positions": [[2.720761, 0.718521, 11.319666], [0.90692, 3.279243, 8.570935], [0.90692, 4.841576, 12.849191], [0.90692, 0.702165, 9.474437], [2.720761, 3.295599, 10.416165], [0.90692, 1.742153, 12.890601], [2.720761, 2.255611, 7.0], [2.720761, 4.338716, 7.041411]]}, "relaxed": {"symbols": ["Hf", "Hf", "S", "S", "S", "S", "S", "S"], "cell": [[3.589597, 0.0, 0.0], [0.0, 5.108571, 0.0], [0.0, 0.0, 19.871308]], "positions": [[2.692198, 0.693097, 11.312253], [0.897399, 3.247617, 8.559054], [0.897399, 4.76112, 12.862485], [0.897399, 0.693672, 9.459936], [2.692198, 3.247043, 10.411372], [0.897399, 1.72512, 12.871308], [2.692198, 2.215595, 7.0], [2.692198, 4.288166, 7.008822]]}}, "second": {"name": "ZrSeS", "formula": "ZrSeS", "structure_type": "octahedra, like CdI₂", "edges_against_the_facing_vacuum_eV": {"r2SCAN": {"valence": -6.17, "conduction": -5.092}, "HSE06": {"valence": -6.421, "conduction": -4.932}, "HSE06_with_spin_orbit_shift": {"valence": -6.305, "conduction": -4.929}}, "edges_in_this_cell's_zone": ["Γ", "M"], "gap_eV": 1.376, "least_direct_gap_eV": 1.981, "vacuum_rise_from_far_to_facing_side_eV": -0.084, "before_relaxing": {"symbols": ["S", "Zr", "Se"], "cell": [[3.6751, 0.0, 0.0], [-1.83755, 3.18273, 0.0], [0.0, 0.0, 17.151943]], "positions": [[-0.0, 2.12182, 7.0], [0.0, 0.0, 8.450097], [1.83755, 1.06091, 10.151943]]}, "relaxed": {"symbols": ["S", "Zr", "Se"], "cell": [[3.73564, 0.0, 0.0], [-1.86782, 3.235159, 0.0], [0.0, 0.0, 17.006284]], "positions": [[-0.0, 2.156773, 7.0], [-0.0, 0.0, 8.38677], [1.86782, 1.078386, 10.006284]]}}, "alignment": "type I, with both carriers lowest in ZrSeS", "barriers_from_first_into_second_eV": {"electron": -0.222, "hole": -0.339}, "stack": {"principal_strains": [[0.0205, -0.0247], [0.0267, -0.0194]], "spacing_A": 3.337, "rigid_binding_meV_per_A2": 15.13, "rise_of_second_sheet_by_the_dipole_eV": 0.103, "before_relaxing": {"symbols": ["Hf", "Hf", "S", "S", "S", "S", "S", "S", "Hf", "Hf", "S", "S", "S", "S", "S", "S", "Hf", "Hf", "S", "S", "S", "S", "S", "S", "Hf", "Hf", "S", "S", "S", "S", "S", "S", "Hf", "Hf", "S", "S", "S", "S", "S", "S", "Hf", "Hf", "S", "S", "S", "S", "S", "S", "Hf", "Hf", "S", "S", "S", "S", "S", "S", "Hf", "Hf", "S", "S", "S", "S", "S", "S", "S", "Zr", "Se", "S", "Zr", "Se", "S", "Zr", "Se", "S", "Zr", "Se", "S", "Zr", "Se", "S", "Zr", "Se", "S", "Zr", "Se", "S", "Zr", "Se", "S", "Zr", "Se", "S", "Zr", "Se", "S", "Zr", "Se", "S", "Zr", "Se"], "cell": [[7.326693, 0.0, 0.0], [3.663347, 19.929189, 0.0], [0.0, 0.0, 26.279592]], "positions": [[4.579183, 14.270926, 11.312253], [6.410856, 11.779549, 8.559054], [6.410856, 10.303457, 12.862485], [6.410857, 14.270366, 9.459936], [4.579183, 11.780109, 10.411372], [6.410856, 13.264413, 12.871308], [4.579183, 12.786062, 7.0], [4.579183, 10.764721, 7.008822], [4.579183, 9.288629, 11.312253], [6.410856, 6.797252, 8.559054], [6.410856, 5.32116, 12.862485], [6.410856, 9.288069, 9.459936], [4.579183, 6.797812, 10.411372], [6.410856, 8.282116, 12.871308], [4.579183, 7.803764, 7.0], [4.579183, 5.782423, 7.008822], [4.579183, 4.306332, 11.312253], [6.410856, 1.814955, 8.559054], [6.410856, 0.338863, 12.862485], [6.410856, 4.305771, 9.459936], [4.579183, 1.815515, 10.411372], [6.410856, 3.299819, 12.871308], [4.579183, 2.821467, 7.0], [4.579183, 0.800126, 7.008822], [8.242529, 14.270926, 11.312253], [2.74751, 11.779549, 8.559054], [2.74751, 10.303457, 12.862485], [2.74751, 14.270366, 9.459936], [8.242529, 11.780109, 10.411372], [2.74751, 13.264413, 12.871308], [8.242529, 12.786062, 7.0], [8.242529, 10.764721, 7.008822], [8.242529, 9.288629, 11.312253], [2.74751, 6.797252, 8.559054], [2.74751, 5.32116, 12.862485], [2.74751, 9.288069, 9.459936], [8.242529, 6.797812, 10.411372], [2.74751, 8.282116, 12.871308], [8.242529, 7.803764, 7.0], [8.242529, 5.782423, 7.008822], [0.915836, 4.306332, 11.312253], [2.74751, 1.814955, 8.559054], [2.74751, 0.338863, 12.862485], [2.74751, 4.305771, 9.459936], [0.915836, 1.815515, 10.411372], [2.74751, 3.299819, 12.871308], [0.915836, 2.821467, 7.0], [0.915836, 0.800126, 7.008822], [4.579183, 19.253224, 11.312253], [6.410857, 16.761846, 8.559054], [6.410857, 15.285754, 12.862485], [6.410857, 19.252663, 9.459936], [4.579183, 16.762406, 10.411372], [6.410857, 18.24671, 12.871308], [4.579183, 17.768359, 7.0], [4.579183, 15.747018, 7.008822], [8.242529, 19.253224, 11.312253], [10.074203, 16.761846, 8.559054], [10.074203, 15.285754, 12.862485], [10.074203, 19.252663, 9.459936], [8.242529, 16.762406, 10.411372], [10.074203, 18.24671, 12.871308], [8.242529, 17.768359, 7.0], [8.242529, 15.747018, 7.008822], [7.636693, 15.67048, 16.273308], [5.80502, 16.777657, 17.660078], [5.805019, 14.563303, 19.279592], [3.973347, 15.67048, 16.273308], [9.468366, 16.777657, 17.660078], [9.468366, 14.563303, 19.279592], [5.80502, 12.348948, 16.273308], [3.973347, 13.456126, 17.660078], [3.973346, 11.241772, 19.279592], [9.468366, 12.348948, 16.273308], [7.636693, 13.456126, 17.660078], [7.636692, 11.241772, 19.279592], [3.973347, 9.027417, 16.273308], [2.141673, 10.134594, 17.660078], [2.141673, 7.92024, 19.279592], [7.636693, 9.027417, 16.273308], [5.80502, 10.134594, 17.660078], [5.805019, 7.92024, 19.279592], [5.80502, 5.705886, 16.273308], [3.973346, 6.813063, 17.660078], [3.973346, 4.598709, 19.279592], [2.141674, 5.705886, 16.273308], [7.636693, 6.813063, 17.660078], [7.636692, 4.598709, 19.279592], [3.973347, 2.384354, 16.273308], [2.141673, 3.491531, 17.660078], [2.141673, 1.277177, 19.279592], [7.636693, 2.384354, 16.273308], [5.805019, 3.491531, 17.660078], [5.805019, 1.277177, 19.279592], [5.80502, 18.992011, 16.273308], [0.31, 0.17, 17.660078], [3.973346, 17.884835, 19.279592], [9.468366, 18.992011, 16.273308], [3.973346, 0.17, 17.660078], [7.636693, 17.884835, 19.279592]]}, "relaxed": {"symbols": ["Hf", "Hf", "S", "S", "S", "S", "S", "S", "Hf", "Hf", "S", "S", "S", "S", "S", "S", "Hf", "Hf", "S", "S", "S", "S", "S", "S", "Hf", "Hf", "S", "S", "S", "S", "S", "S", "Hf", "Hf", "S", "S", "S", "S", "S", "S", "Hf", "Hf", "S", "S", "S", "S", "S", "S", "Hf", "Hf", "S", "S", "S", "S", "S", "S", "Hf", "Hf", "S", "S", "S", "S", "S", "S", "S", "Zr", "Se", "S", "Zr", "Se", "S", "Zr", "Se", "S", "Zr", "Se", "S", "Zr", "Se", "S", "Zr", "Se", "S", "Zr", "Se", "S", "Zr", "Se", "S", "Zr", "Se", "S", "Zr", "Se", "S", "Zr", "Se", "S", "Zr", "Se"], "cell": [[7.326693, 0.0, 0.0], [3.663347, 19.929189, 0.0], [0.0, 0.0, 26.186049]], "positions": [[4.579022, 14.271582, 11.321497], [6.41065, 11.779792, 8.536086], [6.409867, 10.32683, 12.858447], [6.411919, 14.270998, 9.479811], [4.578807, 11.778502, 10.378837], [6.417985, 13.240599, 12.854798], [4.57748, 12.812186, 7.000086], [4.579197, 10.741645, 7.008101], [4.577858, 9.288146, 11.325807], [6.410605, 6.79736, 8.53591], [6.418027, 5.346669, 12.836746], [6.411781, 9.28837, 9.482166], [4.578782, 6.797045, 10.37822], [6.407367, 8.25648, 12.865394], [4.577356, 7.829997, 7.00012], [4.579274, 5.759437, 7.007999], [4.580433, 4.304464, 11.320723], [6.410525, 1.815036, 8.535777], [6.410932, 0.362037, 12.856506], [6.41221, 4.305859, 9.479423], [4.578596, 1.813961, 10.378806], [6.405632, 3.277376, 12.864797], [4.577366, 2.8476, 7.000085], [4.579229, 0.777057, 7.007986], [8.242367, 14.271582, 11.321501], [2.747303, 11.779792, 8.536081], [2.74652, 10.32683, 12.858446], [2.748574, 14.270998, 9.479812], [8.242155, 11.7785, 10.378838], [2.75464, 13.2406, 12.854797], [8.240825, 12.812189, 7.000088], [8.242545, 10.741643, 7.008102], [8.241204, 9.288147, 11.325801], [2.747255, 6.797361, 8.535907], [2.75468, 5.346669, 12.836745], [2.748435, 9.28837, 9.482166], [8.242131, 6.797045, 10.37822], [2.74402, 8.256481, 12.865394], [8.240705, 7.829998, 7.00012], [8.242621, 5.759437, 7.008], [0.917089, 4.304464, 11.320719], [2.747178, 1.815036, 8.535777], [2.747585, 0.362036, 12.856507], [2.748862, 4.305861, 9.479423], [0.915247, 1.813962, 10.378806], [2.742286, 3.277375, 12.864798], [0.91402, 2.847601, 7.000086], [0.915884, 0.777056, 7.007988], [4.581316, 19.253413, 11.323654], [6.410578, 16.762071, 8.53579], [6.404028, 15.311067, 12.849052], [6.412411, 19.253291, 9.480713], [4.578784, 16.761741, 10.378162], [6.416026, 18.22048, 12.857276], [4.577481, 17.794567, 7.0], [4.57915, 15.724031, 7.008032], [8.244663, 19.253413, 11.323656], [10.07392, 16.76207, 8.535789], [10.067375, 15.311067, 12.849053], [10.075757, 19.253291, 9.480711], [8.242132, 16.761741, 10.378164], [10.079372, 18.220478, 12.857275], [8.240828, 17.794569, 7.000002], [8.242498, 15.724031, 7.008033], [7.640234, 15.650325, 16.187965], [5.80724, 16.781232, 17.571201], [5.804992, 14.577844, 19.184838], [3.976887, 15.650325, 16.187964], [9.470586, 16.781232, 17.5712], [9.468338, 14.577844, 19.184838], [5.800742, 12.328803, 16.195642], [3.971957, 13.459066, 17.572652], [3.973647, 11.25443, 19.185252], [9.464086, 12.328803, 16.195643], [7.635303, 13.459066, 17.572652], [7.636993, 11.254431, 19.185251], [3.979155, 9.010414, 16.186775], [2.142268, 10.139006, 17.569627], [2.141053, 7.934406, 19.185516], [7.642502, 9.010414, 16.186776], [5.805614, 10.139007, 17.569627], [5.804399, 7.934407, 19.185516], [5.801087, 5.686655, 16.197098], [3.974221, 6.817818, 17.571462], [3.972815, 4.612142, 19.184286], [2.137741, 5.686655, 16.197097], [7.637567, 6.817819, 17.571461], [7.636163, 4.612141, 19.184287], [3.976736, 2.36411, 16.187171], [2.139504, 3.493964, 17.571456], [2.142515, 1.291424, 19.186049], [7.640082, 2.36411, 16.18717], [5.802849, 3.493964, 17.571456], [5.805861, 1.291424, 19.186049], [5.801569, 18.974834, 16.196999], [0.309724, 0.17595, 17.570756], [3.972402, 17.897642, 19.185064], [9.464915, 18.974835, 16.197], [3.973069, 0.17595, 17.570756], [7.635749, 17.897642, 19.185065]]}}, "notes_on_the_results": {"warnings": ["One barrier is too near zero for this method to settle the type of alignment."]}, "run_times": ["r²SCAN+rVV10 relaxation of a free sheet in VASP, on 9×6 k-points (8 atoms): 1,474 s on 16 vCPUs (AMD EPYC).", "r²SCAN and HSE06 bands of a free sheet in VASP, on 14×10 k-points (8 atoms): 429 s on 60 vCPUs (Intel Xeon).", "r²SCAN bands of a free sheet with spin–orbit coupling in VASP, on 14×10 k-points (8 atoms): 334 s on 60 vCPUs (AMD EPYC).", "r²SCAN+rVV10 relaxation of a free sheet in VASP, on 9×9 k-points (3 atoms): 398 s on 16 vCPUs (AMD EPYC).", "r²SCAN and HSE06 bands of a free sheet in VASP, on 12×12 k-points (3 atoms): 125 s on 16 vCPUs (Intel Xeon).", "r²SCAN bands of a free sheet with spin–orbit coupling in VASP, on 24×24 k-points (3 atoms): 272 s on 16 vCPUs (AMD EPYC).", "r²SCAN+rVV10 search for the stack's spacing in VASP, on 3×1 k-points (100 atoms): 730 s on 60 vCPUs (Intel Xeon).", "r²SCAN+rVV10 relaxation of the stack in VASP, on 3×1 k-points (100 atoms): 941 s on 60 vCPUs (Intel Xeon).", "r²SCAN+rVV10 energy and dipole of the stack in VASP, on 3×1 k-points (100 atoms): 549 s on 60 vCPUs (AMD EPYC).", "r²SCAN+rVV10 energy and dipole of the stack's lower sheet in VASP, on 3×1 k-points (64 atoms): 732 s on 60 vCPUs (Intel Xeon).", "r²SCAN+rVV10 energy and dipole of the stack's upper sheet in VASP, on 3×1 k-points (36 atoms): 146 s on 60 vCPUs (Intel Xeon)."]}